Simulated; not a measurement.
{"material": "amorphous Mg₀.₈Nd₀.₂O₁.₁ on GaN", "family": "amorphous insulators on GaN and silicon carbide", "design": {"channel": "GaN", "host": "Mg", "guest": "Nd", "share": 0.2, "nitrogen": 0}, "what": "one periodic stack of amorphous Mg₀.₈Nd₀.₂O₁.₁ and GaN(0001), with two interfaces", "formula": "Ga120Mg48Nd12H18N120O75", "method": "Quenched from the melt with the learned potential PET-MAD, and partly relaxed in r²SCAN (our DFT code) with the channel's inner planes held. The barriers use this stack's line-up, HSE06 edges for the channel, and dielectric-dependent PBE0 edges for the vibrating glass. The channel is two mirrored halves, whose backs are capped with hydrogen and face each other across a gap.", "check_against_measurements": {"summary": "Barriers for holes were compared with 18 photoemission values from three groups, mostly of simple oxides on GaN. A change of insulator within one group's values was 0.63 eV off, against 1.03 eV for predicting no change, but among the metal oxides alone it was hardly better than predicting no change. Barriers for electrons failed the same check (1.6 eV off, no better than no change), and oxynitrides, the interface's own dipole and the other properties are unchecked.", "properties": {"barrier for holes": {"bar": "missed, with an error in a change of 0.63 eV, where 0.5 was allowed and predicting no change gives 1.03", "least_change_taken_as_resolved": "0.65 eV"}}, "failed": {"barrier for electrons": "an error in a change of 1.63 eV, against a bar of 0.50 and 1.60 for predicting no change"}}, "known_limit": "Against 12 measured cases on GaN and SiC, ten of this method's conduction edges were within about 0.8 eV, as often high as low. MgO's was about 3 eV too low, and that of an oxide of Al and Ti 1.5 eV too high. So a change in the barrier for electrons between insulators was no better than predicting none. Where our DFT code holds a lanthanide's 4f shell in the core, it uses pslibrary's PAW files with an added f projector. That projector was set by agreement with VASP, so a repeat in VASP isn't wholly independent.", "caveats": ["The learned potential treated Nd as La. DFT has Nd with its 4f shell in the core, so the edges leave out any 4f levels.", "By our own rule, a cell is partly crystallised if its cations' strongest Bragg peak is over half a perfect crystal's. Glassy ones have 0.15 to 0.4 of it, and some lie between.", "The hybrid's gaps of these glasses can miss those of real films by about 2 eV either way. Silica's is 9.9 eV against a measured 8.9 (Afanas'ev and Stesmans, 2000), and MgO's barriers on GaN are 2.3 eV for holes and 0.1 for electrons, against a measured 1.2 and 2.8 (Supardan and colleagues, 2019)."], "why_null": "On GaN, this method put the conduction edge about 3 eV too low for MgO, and 1.5 eV too high for an oxide of Al and Ti, so it gives no barrier for electrons for insulators like those.", "against_photoemission": "This very pair wasn't compared. In the check's MgO on GaN, the insulator's conduction edge over the channel's valence edge is 2.91 eV below one group's measured value, and the barrier for holes is 1.12 eV above one group's measured value. This design may miss by another amount.", "quench_ps": 13.8, "partly_crystallised": false, "strongest_bragg_peak_of_the_cations": 0.271, "barriers_ev": {"electrons": null, "holes": 1.275}, "r2scan_gap_at_one_k_point_ev": 1.898, "largest_force_left_ev_angstrom": 0.169, "structure_from_learned_potential": {"lattice_angstrom": [[9.567, 5.524, 0.0], [-9.567, 5.524, 0.0], [0.0, 0.0, 48.027]], "sites_fractional": [["Ga", 0.0001, 0.4966, 0.5841], ["Ga", 0.1726, 0.8333, 0.5845], ["Ga", 0.0067, 0.9995, 0.5867], ["Ga", 0.1698, 0.3325, 0.5839], ["Ga", 0.3332, 0.6637, 0.5826], ["Ga", 0.3375, 0.1684, 0.5838], ["Ga", 0.5011, 0.4982, 0.5826], ["Ga", 0.6747, 0.8322, 0.5832], ["Ga", 0.5045, 0.9986, 0.5852], ["Ga", 0.6708, 0.3349, 0.5837], ["Ga", 0.8406, 0.6679, 0.5848], ["Ga", 0.8352, 0.1649, 0.5858], ["N", 0.1667, 0.6648, 0.5706], ["N", 0.339, 0.0003, 0.5713], ["N", 0.1685, 0.1648, 0.5711], ["N", 0.3346, 0.4986, 0.5698], ["N", 0.5046, 0.8326, 0.5713], ["N", 0.5034, 0.3328, 0.57], ["N", 0.6721, 0.6648, 0.5707], ["N", 0.8406, 0.0013, 0.5719], ["N", 0.6692, 0.1649, 0.5715], ["N", 0.837, 0.5012, 0.5705], ["N", 0.0058, 0.8349, 0.5715], ["N", 0.0008, 0.3302, 0.5711], ["Ga", 0.1661, 0.6664, 0.53], ["Ga", 0.3342, 0.0, 0.5304], ["Ga", 0.1665, 0.166, 0.5304], ["Ga", 0.3332, 0.4994, 0.5296], ["Ga", 0.5007, 0.8336, 0.5303], ["Ga", 0.5004, 0.333, 0.5297], ["Ga", 0.6677, 0.6664, 0.53], ["Ga", 0.8352, 0.0009, 0.5307], ["Ga", 0.667, 0.1663, 0.5305], ["Ga", 0.8338, 0.5005, 0.5301], ["Ga", 0.0008, 0.8339, 0.5306], ["Ga", 1.0, 0.3328, 0.5304], ["N", 0.0, 0.5, 0.5168], ["N", 0.1667, 0.8333, 0.5168], ["N", 0.0, 0.0, 0.5168], ["N", 0.1667, 0.3333, 0.5168], ["N", 0.3333, 0.6667, 0.5168], ["N", 0.3333, 0.1667, 0.5168], ["N", 0.5, 0.5, 0.5168], ["N", 0.6667, 0.8333, 0.5168], ["N", 0.5, 0.0, 0.5168], ["N", 0.6667, 0.3333, 0.5168], ["N", 0.8333, 0.6667, 0.5168], ["N", 0.8333, 0.1667, 0.5168], ["Ga", 0.0, 0.5, 0.4761], ["Ga", 0.1667, 0.8333, 0.4761], ["Ga", 0.0, 0.0, 0.4761], ["Ga", 0.1667, 0.3333, 0.4761], ["Ga", 0.3333, 0.6667, 0.4761], ["Ga", 0.3333, 0.1667, 0.4761], ["Ga", 0.5, 0.5, 0.4761], ["Ga", 0.6667, 0.8333, 0.4761], ["Ga", 0.5, 0.0, 0.4761], ["Ga", 0.6667, 0.3333, 0.4761], ["Ga", 0.8333, 0.6667, 0.4761], ["Ga", 0.8333, 0.1667, 0.4761], ["N", 0.1667, 0.6667, 0.4627], ["N", 0.3333, 1.0, 0.4627], ["N", 0.1667, 0.1667, 0.4627], ["N", 0.3333, 0.5, 0.4627], ["N", 0.5, 0.8333, 0.4627], ["N", 0.5, 0.3333, 0.4627], ["N", 0.6667, 0.6667, 0.4627], ["N", 0.8333, 1.0, 0.4627], ["N", 0.6667, 0.1667, 0.4627], ["N", 0.8333, 0.5, 0.4627], ["N", 0.0, 0.8333, 0.4627], ["N", 1.0, 0.3333, 0.4627], ["Ga", 0.1667, 0.6667, 0.422], ["Ga", 0.3333, 1.0, 0.422], ["Ga", 0.1667, 0.1667, 0.422], ["Ga", 0.3333, 0.5, 0.422], ["Ga", 0.5, 0.8333, 0.422], ["Ga", 0.5, 0.3333, 0.422], ["Ga", 0.6667, 0.6667, 0.422], ["Ga", 0.8333, 1.0, 0.422], ["Ga", 0.6667, 0.1667, 0.422], ["Ga", 0.8333, 0.5, 0.422], ["Ga", 0.0, 0.8333, 0.422], ["Ga", 1.0, 0.3333, 0.422], ["N", 0.0, 0.5, 0.4086], ["N", 0.1667, 0.8333, 0.4086], ["N", 0.0, 0.0, 0.4086], ["N", 0.1667, 0.3333, 0.4086], ["N", 0.3333, 0.6667, 0.4086], ["N", 0.3333, 0.1667, 0.4086], ["N", 0.5, 0.5, 0.4086], ["N", 0.6667, 0.8333, 0.4086], ["N", 0.5, 0.0, 0.4086], ["N", 0.6667, 0.3333, 0.4086], ["N", 0.8333, 0.6667, 0.4086], ["N", 0.8333, 0.1667, 0.4086], ["Ga", 0.0, 0.5, 0.3679], ["Ga", 0.1667, 0.8333, 0.3679], ["Ga", 0.0, 0.0, 0.3679], ["Ga", 0.1667, 0.3333, 0.3679], ["Ga", 0.3333, 0.6667, 0.3679], ["Ga", 0.3333, 0.1667, 0.3679], ["Ga", 0.5, 0.5, 0.3679], ["Ga", 0.6667, 0.8333, 0.3679], ["Ga", 0.5, 0.0, 0.3679], ["Ga", 0.6667, 0.3333, 0.3679], ["Ga", 0.8333, 0.6667, 0.3679], ["Ga", 0.8333, 0.1667, 0.3679], ["N", 0.1667, 0.6667, 0.3546], ["N", 0.3333, 1.0, 0.3546], ["N", 0.1667, 0.1667, 0.3546], ["N", 0.3333, 0.5, 0.3546], ["N", 0.5, 0.8333, 0.3546], ["N", 0.5, 0.3333, 0.3546], ["N", 0.6667, 0.6667, 0.3546], ["N", 0.8333, 1.0, 0.3546], ["N", 0.6667, 0.1667, 0.3546], ["N", 0.8333, 0.5, 0.3546], ["N", 0.0, 0.8333, 0.3546], ["N", 1.0, 0.3333, 0.3546], ["H", 0.3333, 1.0, 0.3333], ["H", 0.1667, 0.1667, 0.3333], ["H", 0.3333, 0.5, 0.3333], ["H", 0.5, 0.8333, 0.3333], ["H", 0.6667, 0.6667, 0.3333], ["H", 0.6667, 0.1667, 0.3333], ["H", 0.8333, 0.5, 0.3333], ["H", 0.0, 0.8333, 0.3333], ["H", 1.0, 0.3333, 0.3333], ["Ga", 0.9979, 0.5008, 0.002], ["Ga", 0.1653, 0.8333, 0.0003], ["Ga", 0.0035, 0.0006, 0.9974], ["Ga", 0.1673, 0.3328, 0.998], ["Ga", 0.3276, 0.6679, 0.9986], ["Ga", 0.3329, 0.1723, 0.0005], ["Ga", 0.4996, 0.5086, 0.0009], ["Ga", 0.6645, 0.8384, 0.0102], ["Ga", 0.5038, 0.01, 0.9973], ["Ga", 0.6659, 0.3398, 0.0015], ["Ga", 0.836, 0.6715, 0.0004], ["Ga", 0.835, 0.1719, 0.9981], ["N", 0.1655, 0.6685, 0.0143], ["N", 0.3349, 0.0036, 0.0126], ["N", 0.1638, 0.1669, 0.0131], ["N", 0.3298, 0.5026, 0.0129], ["N", 0.4961, 0.8382, 0.0126], ["N", 0.4984, 0.3398, 0.014], ["N", 0.6684, 0.6719, 0.0147], ["N", 0.836, 0.0046, 0.0124], ["N", 0.6689, 0.1713, 0.013], ["N", 0.8323, 0.5049, 0.0146], ["N", 0.0009, 0.837, 0.0137], ["N", 0.0015, 0.3332, 0.0131], ["Ga", 0.1664, 0.667, 0.0543], ["Ga", 0.3337, 0.0006, 0.0534], ["Ga", 0.1664, 0.167, 0.0536], ["Ga", 0.3319, 0.4997, 0.0536], ["Ga", 0.4958, 0.8339, 0.0547], ["Ga", 0.4996, 0.3336, 0.0543], ["Ga", 0.6671, 0.6645, 0.0555], ["Ga", 0.8378, 0.0043, 0.0545], ["Ga", 0.6671, 0.1669, 0.0536], ["Ga", 0.8334, 0.5005, 0.0546], ["Ga", 0.0005, 0.8342, 0.0539], ["Ga", 0.0008, 0.3332, 0.0536], ["N", 0.0, 0.5, 0.0674], ["N", 0.1667, 0.8333, 0.0674], ["N", 0.0, 0.0, 0.0674], ["N", 0.1667, 0.3333, 0.0674], ["N", 0.3333, 0.6667, 0.0674], ["N", 0.3333, 0.1667, 0.0674], ["N", 0.5, 0.5, 0.0674], ["N", 0.6667, 0.8333, 0.0674], ["N", 0.5, 0.0, 0.0674], ["N", 0.6667, 0.3333, 0.0674], ["N", 0.8333, 0.6667, 0.0674], ["N", 0.8333, 0.1667, 0.0674], ["Ga", 0.0, 0.5, 0.1082], ["Ga", 0.1667, 0.8333, 0.1082], ["Ga", 0.0, 0.0, 0.1082], ["Ga", 0.1667, 0.3333, 0.1082], ["Ga", 0.3333, 0.6667, 0.1082], ["Ga", 0.3333, 0.1667, 0.1082], ["Ga", 0.5, 0.5, 0.1082], ["Ga", 0.6667, 0.8333, 0.1082], ["Ga", 0.5, 0.0, 0.1082], ["Ga", 0.6667, 0.3333, 0.1082], ["Ga", 0.8333, 0.6667, 0.1082], ["Ga", 0.8333, 0.1667, 0.1082], ["N", 0.1667, 0.6667, 0.1215], ["N", 0.3333, 1.0, 0.1215], ["N", 0.1667, 0.1667, 0.1215], ["N", 0.3333, 0.5, 0.1215], ["N", 0.5, 0.8333, 0.1215], ["N", 0.5, 0.3333, 0.1215], ["N", 0.6667, 0.6667, 0.1215], ["N", 0.8333, 1.0, 0.1215], ["N", 0.6667, 0.1667, 0.1215], ["N", 0.8333, 0.5, 0.1215], ["N", 0.0, 0.8333, 0.1215], ["N", 1.0, 0.3333, 0.1215], ["Ga", 0.1667, 0.6667, 0.1622], ["Ga", 0.3333, 1.0, 0.1622], ["Ga", 0.1667, 0.1667, 0.1622], ["Ga", 0.3333, 0.5, 0.1622], ["Ga", 0.5, 0.8333, 0.1622], ["Ga", 0.5, 0.3333, 0.1622], ["Ga", 0.6667, 0.6667, 0.1622], ["Ga", 0.8333, 1.0, 0.1622], ["Ga", 0.6667, 0.1667, 0.1622], ["Ga", 0.8333, 0.5, 0.1622], ["Ga", 0.0, 0.8333, 0.1622], ["Ga", 1.0, 0.3333, 0.1622], ["N", 0.0, 0.5, 0.1756], ["N", 0.1667, 0.8333, 0.1756], ["N", 0.0, 0.0, 0.1756], ["N", 0.1667, 0.3333, 0.1756], ["N", 0.3333, 0.6667, 0.1756], ["N", 0.3333, 0.1667, 0.1756], ["N", 0.5, 0.5, 0.1756], ["N", 0.6667, 0.8333, 0.1756], ["N", 0.5, 0.0, 0.1756], ["N", 0.6667, 0.3333, 0.1756], ["N", 0.8333, 0.6667, 0.1756], ["N", 0.8333, 0.1667, 0.1756], ["Ga", 0.0, 0.5, 0.2163], ["Ga", 0.1667, 0.8333, 0.2163], ["Ga", 0.0, 0.0, 0.2163], ["Ga", 0.1667, 0.3333, 0.2163], ["Ga", 0.3333, 0.6667, 0.2163], ["Ga", 0.3333, 0.1667, 0.2163], ["Ga", 0.5, 0.5, 0.2163], ["Ga", 0.6667, 0.8333, 0.2163], ["Ga", 0.5, 0.0, 0.2163], ["Ga", 0.6667, 0.3333, 0.2163], ["Ga", 0.8333, 0.6667, 0.2163], ["Ga", 0.8333, 0.1667, 0.2163], ["N", 0.1667, 0.6667, 0.2296], ["N", 0.3333, 1.0, 0.2296], ["N", 0.1667, 0.1667, 0.2296], ["N", 0.3333, 0.5, 0.2296], ["N", 0.5, 0.8333, 0.2296], ["N", 0.5, 0.3333, 0.2296], ["N", 0.6667, 0.6667, 0.2296], ["N", 0.8333, 1.0, 0.2296], ["N", 0.6667, 0.1667, 0.2296], ["N", 0.8333, 0.5, 0.2296], ["N", 0.0, 0.8333, 0.2296], ["N", 1.0, 0.3333, 0.2296], ["H", 0.3333, 1.0, 0.2509], ["H", 0.1667, 0.1667, 0.2509], ["H", 0.3333, 0.5, 0.2509], ["H", 0.5, 0.8333, 0.2509], ["H", 0.6667, 0.6667, 0.2509], ["H", 0.6667, 0.1667, 0.2509], ["H", 0.8333, 0.5, 0.2509], ["H", 0.0, 0.8333, 0.2509], ["H", 1.0, 0.3333, 0.2509], ["O", 0.3719, 0.8313, 0.7052], ["O", 0.2738, 0.9063, 0.7548], ["Mg", 0.8368, 0.5167, 0.945], ["Mg", 0.4595, 0.0769, 0.7561], ["Nd", 0.3133, 0.0968, 0.8754], ["Nd", 0.837, 0.9797, 0.6564], ["Nd", 0.1431, 0.8343, 0.7077], ["O", 0.8294, 0.1656, 0.6248], ["Mg", 0.8823, 0.2093, 0.6974], ["O", 0.6833, 0.7751, 0.7388], ["Nd", 0.6087, 0.3939, 0.8271], ["Mg", 0.1595, 0.1447, 0.9379], ["Nd", 0.1906, 0.3608, 0.8633], ["O", 0.7623, 0.8294, 0.802], ["O", 0.6751, 0.3408, 0.6218], ["O", 0.6894, 0.0405, 0.6914], ["O", 0.6827, 0.0079, 0.8528], ["O", 0.5086, 0.6859, 0.6655], ["O", 0.5088, 0.4961, 0.7741], ["Mg", 0.6895, 0.6761, 0.7744], ["Mg", 0.3732, 0.8041, 0.7469], ["O", 0.9801, 0.6557, 0.9184], ["Mg", 0.0185, 0.5061, 0.6907], ["O", 0.1815, 0.2949, 0.7703], ["Mg", 0.3468, 0.4846, 0.7565], ["O", 0.8591, 0.8276, 0.6864], ["O", 0.6877, 0.4669, 0.7234], ["Mg", 0.3558, 0.6592, 0.6907], ["O", 0.9794, 0.872, 0.855], ["O", 0.0203, 0.203, 0.6703], ["Nd", 0.73, 0.8069, 0.9443], ["O", 0.5133, 0.0383, 0.9592], ["Mg", 0.3377, 0.5015, 0.6401], ["Mg", 0.9003, 0.7023, 0.8814], ["O", 0.3801, 0.5684, 0.8745], ["O", 0.6631, 0.3559, 0.9635], ["O", 0.9973, 0.9872, 0.9592], ["O", 0.6984, 0.5478, 0.869], ["O", 0.9642, 0.3532, 0.7735], ["O", 0.4866, 0.3945, 0.9097], ["O", 0.8852, 0.0677, 0.7307], ["O", 0.3291, 0.6614, 0.6212], ["O", 0.985, 0.4935, 0.9642], ["O", 0.5191, 0.1748, 0.6666], ["Mg", 0.7475, 0.2168, 0.8561], ["Mg", 0.1046, 0.79, 0.8382], ["O", 0.7998, 0.3585, 0.8242], ["Nd", 0.2649, 0.1699, 0.7962], ["Mg", 0.5107, 0.0345, 0.6956], ["O", 0.5736, 0.2308, 0.8647], ["O", 0.3364, 0.1837, 0.962], ["Mg", 0.953, 0.9286, 0.8169], ["Nd", 0.4438, 0.81, 0.8656], ["Mg", 0.6872, 0.2075, 0.9451], ["Mg", 0.0064, 0.3287, 0.6401], ["Mg", 0.0272, 0.8415, 0.9356], ["O", 0.0738, 0.652, 0.8028], ["Mg", 0.9712, 0.4898, 0.8953], ["Mg", 0.0253, 0.8244, 0.6442], ["O", 0.019, 0.1333, 0.8244], ["Mg", 0.6686, 0.1797, 0.6407], ["O", 0.8482, 0.6747, 0.6237], ["Mg", 0.0983, 0.502, 0.7476], ["O", 0.0065, 0.6205, 0.863], ["Nd", 0.3443, 0.5307, 0.9304], ["O", 0.8724, 0.8435, 0.9088], ["O", 0.1548, 0.4656, 0.8249], ["Mg", 0.1961, 0.3666, 0.6915], ["Mg", 0.8646, 0.5999, 0.7401], ["Mg", 0.0057, 0.3436, 0.9452], ["Mg", 0.1815, 0.1783, 0.6432], ["O", 0.5596, 0.966, 0.7575], ["O", 0.313, 0.6698, 0.9609], ["Mg", 0.3287, 0.0068, 0.9486], ["O", 0.2164, 0.0026, 0.6723], ["O", 0.5126, 0.5346, 0.9632], ["Mg", 0.8816, 0.8892, 0.7261], ["Mg", 0.3438, 0.0149, 0.6393], ["O", 0.3418, 0.1742, 0.6221], ["Mg", 0.0611, 0.3022, 0.8016], ["O", 0.0201, 0.9958, 0.6261], ["O", 0.1243, 0.9353, 0.8059], ["O", 0.4401, 0.7818, 0.8193], ["O", 0.2935, 0.8935, 0.859], ["O", 0.2826, 0.6197, 0.7644], ["Nd", 0.651, 0.9488, 0.8033], ["Mg", 0.9926, 0.4754, 0.84], ["Mg", 0.6819, 0.9537, 0.7292], ["O", 0.1687, 0.8307, 0.9621], ["Mg", 0.6663, 0.3463, 0.6913], ["Nd", 0.9135, 0.0191, 0.8749], ["O", 0.1726, 0.3346, 0.6223], ["Mg", 0.011, 0.2358, 0.7481], ["O", 0.6777, 0.822, 0.6219], ["O", 0.9947, 0.4893, 0.6228], ["O", 0.3289, 0.3188, 0.6712], ["O", 0.7798, 0.3602, 0.9152], ["O", 0.3617, 0.5186, 0.7159], ["O", 0.8344, 0.1766, 0.9598], ["Mg", 0.4994, 0.3604, 0.949], ["Mg", 0.5051, 0.8105, 0.6347], ["Mg", 0.8377, 0.5044, 0.6434], ["O", 0.0358, 0.6728, 0.6688], ["O", 0.83, 0.6804, 0.9623], ["O", 0.4785, 0.1671, 0.7201], ["O", 0.8381, 0.3495, 0.6759], ["O", 0.1629, 0.3194, 0.9592], ["O", 0.4946, 0.4943, 0.6209], ["Mg", 0.3641, 0.1789, 0.6888], ["O", 0.1898, 0.523, 0.6691], ["Mg", 0.6426, 0.3787, 0.8928], ["O", 0.2167, 0.0078, 0.9178], ["Mg", 0.2526, 0.6406, 0.8036], ["Mg", 0.1016, 0.8084, 0.776], ["Mg", 0.1354, 0.6522, 0.9431], ["Mg", 0.6639, 0.6432, 0.6376], ["Mg", 0.8945, 0.4681, 0.7906], ["O", 0.9484, 0.3233, 0.8688], ["Nd", 0.6007, 0.6026, 0.7018], ["O", 0.5077, 0.9899, 0.6253], ["O", 0.0303, 0.6022, 0.727], ["Mg", 0.5911, 0.3882, 0.7587], ["O", 0.9738, 0.8053, 0.7457], ["O", 0.1192, 0.1765, 0.8963], ["Mg", 0.554, 0.5733, 0.8866], ["O", 0.5694, 0.7276, 0.9114], ["O", 0.662, 0.4932, 0.6655], ["O", 0.0494, 0.3637, 0.7172], ["Mg", 0.5077, 0.34, 0.6404], ["O", 0.1249, 0.4924, 0.9171], ["O", 0.1873, 0.8343, 0.6232], ["O", 0.4964, 0.2232, 0.7842], ["O", 0.773, 0.536, 0.7778], ["Mg", 0.1591, 0.6502, 0.6393], ["O", 0.3482, 0.2702, 0.8389]]}, "structure_after_r2scan": {"lattice_angstrom": [[9.567, 5.524, 0.0], [-9.567, 5.524, 0.0], [0.0, 0.0, 48.027]], "sites_fractional": [["Ga", 0.9976, 0.4937, 0.584], ["Ga", 0.1678, 0.8295, 0.5851], ["Ga", 0.0048, 0.9968, 0.5864], ["Ga", 0.1676, 0.3301, 0.5839], ["Ga", 0.331, 0.662, 0.5831], ["Ga", 0.3349, 0.165, 0.584], ["Ga", 0.4989, 0.4954, 0.5829], ["Ga", 0.6711, 0.8289, 0.5837], ["Ga", 0.5016, 0.9949, 0.5853], ["Ga", 0.6685, 0.3316, 0.5837], ["Ga", 0.8377, 0.6654, 0.5852], ["Ga", 0.8331, 0.1619, 0.5854], ["N", 0.1647, 0.6625, 0.5707], ["N", 0.3359, 0.9966, 0.5716], ["N", 0.1672, 0.163, 0.5711], ["N", 0.3329, 0.4971, 0.5701], ["N", 0.5023, 0.8298, 0.5714], ["N", 0.501, 0.3299, 0.5702], ["N", 0.6693, 0.6624, 0.5708], ["N", 0.8377, 0.9975, 0.5719], ["N", 0.6667, 0.1617, 0.5714], ["N", 0.8345, 0.4987, 0.5706], ["N", 0.0029, 0.8319, 0.5715], ["N", 0.9989, 0.3278, 0.571], ["Ga", 0.166, 0.6663, 0.5303], ["Ga", 0.3338, 0.9995, 0.5307], ["Ga", 0.1663, 0.1658, 0.5305], ["Ga", 0.3331, 0.4995, 0.5299], ["Ga", 0.5005, 0.8333, 0.5304], ["Ga", 0.5001, 0.3327, 0.53], ["Ga", 0.6675, 0.6661, 0.5303], ["Ga", 0.8348, 0.0003, 0.5309], ["Ga", 0.6667, 0.1658, 0.5306], ["Ga", 0.8336, 0.5004, 0.5303], ["Ga", 0.0004, 0.8334, 0.5308], ["Ga", 0.9997, 0.3325, 0.5304], ["N", 0.0, 0.5, 0.5168], ["N", 0.1667, 0.8333, 0.5168], ["N", 0.0, 0.0, 0.5168], ["N", 0.1667, 0.3333, 0.5168], ["N", 0.3333, 0.6667, 0.5168], ["N", 0.3333, 0.1667, 0.5168], ["N", 0.5, 0.5, 0.5168], ["N", 0.6667, 0.8333, 0.5168], ["N", 0.5, 0.0, 0.5168], ["N", 0.6667, 0.3333, 0.5168], ["N", 0.8333, 0.6667, 0.5168], ["N", 0.8333, 0.1667, 0.5168], ["Ga", 0.0, 0.5, 0.4761], ["Ga", 0.1667, 0.8333, 0.4761], ["Ga", 0.0, 0.0, 0.4761], ["Ga", 0.1667, 0.3333, 0.4761], ["Ga", 0.3333, 0.6667, 0.4761], ["Ga", 0.3333, 0.1667, 0.4761], ["Ga", 0.5, 0.5, 0.4761], ["Ga", 0.6667, 0.8333, 0.4761], ["Ga", 0.5, 0.0, 0.4761], ["Ga", 0.6667, 0.3333, 0.4761], ["Ga", 0.8333, 0.6667, 0.4761], ["Ga", 0.8333, 0.1667, 0.4761], ["N", 0.1667, 0.6667, 0.4627], ["N", 0.3333, 1.0, 0.4627], ["N", 0.1667, 0.1667, 0.4627], ["N", 0.3333, 0.5, 0.4627], ["N", 0.5, 0.8333, 0.4627], ["N", 0.5, 0.3333, 0.4627], ["N", 0.6667, 0.6667, 0.4627], ["N", 0.8333, 1.0, 0.4627], ["N", 0.6667, 0.1667, 0.4627], ["N", 0.8333, 0.5, 0.4627], ["N", 0.0, 0.8333, 0.4627], ["N", 1.0, 0.3333, 0.4627], ["Ga", 0.1667, 0.6667, 0.422], ["Ga", 0.3333, 1.0, 0.422], ["Ga", 0.1667, 0.1667, 0.422], ["Ga", 0.3333, 0.5, 0.422], ["Ga", 0.5, 0.8333, 0.422], ["Ga", 0.5, 0.3333, 0.422], ["Ga", 0.6667, 0.6667, 0.422], ["Ga", 0.8333, 1.0, 0.422], ["Ga", 0.6667, 0.1667, 0.422], ["Ga", 0.8333, 0.5, 0.422], ["Ga", 0.0, 0.8333, 0.422], ["Ga", 1.0, 0.3333, 0.422], ["N", 0.0, 0.5, 0.4086], ["N", 0.1667, 0.8333, 0.4086], ["N", 0.0, 0.0, 0.4086], ["N", 0.1667, 0.3333, 0.4086], ["N", 0.3333, 0.6667, 0.4086], ["N", 0.3333, 0.1667, 0.4086], ["N", 0.5, 0.5, 0.4086], ["N", 0.6667, 0.8333, 0.4086], ["N", 0.5, 0.0, 0.4086], ["N", 0.6667, 0.3333, 0.4086], ["N", 0.8333, 0.6667, 0.4086], ["N", 0.8333, 0.1667, 0.4086], ["Ga", 0.0, 0.5, 0.3679], ["Ga", 0.1667, 0.8333, 0.3679], ["Ga", 0.0, 0.0, 0.3679], ["Ga", 0.1667, 0.3333, 0.3679], ["Ga", 0.3333, 0.6667, 0.3679], ["Ga", 0.3333, 0.1667, 0.3679], ["Ga", 0.5, 0.5, 0.3679], ["Ga", 0.6667, 0.8333, 0.3679], ["Ga", 0.5, 0.0, 0.3679], ["Ga", 0.6667, 0.3333, 0.3679], ["Ga", 0.8333, 0.6667, 0.3679], ["Ga", 0.8333, 0.1667, 0.3679], ["N", 0.1667, 0.6667, 0.3546], ["N", 0.3333, 1.0, 0.3546], ["N", 0.1667, 0.1667, 0.3546], ["N", 0.3333, 0.5, 0.3546], ["N", 0.5, 0.8333, 0.3546], ["N", 0.5, 0.3333, 0.3546], ["N", 0.6667, 0.6667, 0.3546], ["N", 0.8333, 1.0, 0.3546], ["N", 0.6667, 0.1667, 0.3546], ["N", 0.8333, 0.5, 0.3546], ["N", 0.0, 0.8333, 0.3546], ["N", 1.0, 0.3333, 0.3546], ["H", 0.3333, 1.0, 0.3333], ["H", 0.1667, 0.1667, 0.3333], ["H", 0.3333, 0.5, 0.3333], ["H", 0.5, 0.8333, 0.3333], ["H", 0.6667, 0.6667, 0.3333], ["H", 0.6667, 0.1667, 0.3333], ["H", 0.8333, 0.5, 0.3333], ["H", 0.0, 0.8333, 0.3333], ["H", 1.0, 0.3333, 0.3333], ["Ga", 0.9973, 0.5004, 0.0014], ["Ga", 0.1644, 0.8332, 0.9996], ["Ga", 0.0032, 0.0007, 0.9967], ["Ga", 0.1686, 0.333, 0.9973], ["Ga", 0.3262, 0.6678, 0.9982], ["Ga", 0.3324, 0.1724, 0.0001], ["Ga", 0.4989, 0.509, 0.0008], ["Ga", 0.664, 0.8375, 0.0095], ["Ga", 0.503, 0.0103, 0.9969], ["Ga", 0.6649, 0.3402, 0.0015], ["Ga", 0.8352, 0.671, 0.0], ["Ga", 0.8342, 0.1721, 0.9976], ["N", 0.1644, 0.6685, 0.0139], ["N", 0.3343, 0.0036, 0.0123], ["N", 0.1634, 0.1669, 0.0127], ["N", 0.3291, 0.5032, 0.0128], ["N", 0.4957, 0.8381, 0.0121], ["N", 0.4974, 0.3398, 0.014], ["N", 0.6683, 0.6717, 0.0146], ["N", 0.8356, 0.0046, 0.0119], ["N", 0.6685, 0.1714, 0.0128], ["N", 0.8326, 0.5049, 0.0143], ["N", 0.0004, 0.8373, 0.0133], ["N", 0.0019, 0.3332, 0.0126], ["Ga", 0.1661, 0.667, 0.054], ["Ga", 0.3334, 0.0006, 0.0532], ["Ga", 0.1662, 0.1671, 0.0533], ["Ga", 0.3315, 0.4996, 0.0534], ["Ga", 0.4956, 0.8339, 0.0543], ["Ga", 0.4992, 0.3336, 0.0542], ["Ga", 0.6672, 0.6646, 0.0553], ["Ga", 0.8377, 0.0042, 0.0541], ["Ga", 0.667, 0.167, 0.0534], ["Ga", 0.8335, 0.5007, 0.0544], ["Ga", 0.0006, 0.8343, 0.0536], ["Ga", 0.0011, 0.3333, 0.0533], ["N", 0.0, 0.5, 0.0674], ["N", 0.1667, 0.8333, 0.0674], ["N", 0.0, 0.0, 0.0674], ["N", 0.1667, 0.3333, 0.0674], ["N", 0.3333, 0.6667, 0.0674], ["N", 0.3333, 0.1667, 0.0674], ["N", 0.5, 0.5, 0.0674], ["N", 0.6667, 0.8333, 0.0674], ["N", 0.5, 0.0, 0.0674], ["N", 0.6667, 0.3333, 0.0674], ["N", 0.8333, 0.6667, 0.0674], ["N", 0.8333, 0.1667, 0.0674], ["Ga", 0.0, 0.5, 0.1082], ["Ga", 0.1667, 0.8333, 0.1082], ["Ga", 0.0, 0.0, 0.1082], ["Ga", 0.1667, 0.3333, 0.1082], ["Ga", 0.3333, 0.6667, 0.1082], ["Ga", 0.3333, 0.1667, 0.1082], ["Ga", 0.5, 0.5, 0.1082], ["Ga", 0.6667, 0.8333, 0.1082], ["Ga", 0.5, 0.0, 0.1082], ["Ga", 0.6667, 0.3333, 0.1082], ["Ga", 0.8333, 0.6667, 0.1082], ["Ga", 0.8333, 0.1667, 0.1082], ["N", 0.1667, 0.6667, 0.1215], ["N", 0.3333, 1.0, 0.1215], ["N", 0.1667, 0.1667, 0.1215], ["N", 0.3333, 0.5, 0.1215], ["N", 0.5, 0.8333, 0.1215], ["N", 0.5, 0.3333, 0.1215], ["N", 0.6667, 0.6667, 0.1215], ["N", 0.8333, 1.0, 0.1215], ["N", 0.6667, 0.1667, 0.1215], ["N", 0.8333, 0.5, 0.1215], ["N", 0.0, 0.8333, 0.1215], ["N", 1.0, 0.3333, 0.1215], ["Ga", 0.1667, 0.6667, 0.1622], ["Ga", 0.3333, 1.0, 0.1622], ["Ga", 0.1667, 0.1667, 0.1622], ["Ga", 0.3333, 0.5, 0.1622], ["Ga", 0.5, 0.8333, 0.1622], ["Ga", 0.5, 0.3333, 0.1622], ["Ga", 0.6667, 0.6667, 0.1622], ["Ga", 0.8333, 1.0, 0.1622], ["Ga", 0.6667, 0.1667, 0.1622], ["Ga", 0.8333, 0.5, 0.1622], ["Ga", 0.0, 0.8333, 0.1622], ["Ga", 1.0, 0.3333, 0.1622], ["N", 0.0, 0.5, 0.1756], ["N", 0.1667, 0.8333, 0.1756], ["N", 0.0, 0.0, 0.1756], ["N", 0.1667, 0.3333, 0.1756], ["N", 0.3333, 0.6667, 0.1756], ["N", 0.3333, 0.1667, 0.1756], ["N", 0.5, 0.5, 0.1756], ["N", 0.6667, 0.8333, 0.1756], ["N", 0.5, 0.0, 0.1756], ["N", 0.6667, 0.3333, 0.1756], ["N", 0.8333, 0.6667, 0.1756], ["N", 0.8333, 0.1667, 0.1756], ["Ga", 0.0, 0.5, 0.2163], ["Ga", 0.1667, 0.8333, 0.2163], ["Ga", 0.0, 0.0, 0.2163], ["Ga", 0.1667, 0.3333, 0.2163], ["Ga", 0.3333, 0.6667, 0.2163], ["Ga", 0.3333, 0.1667, 0.2163], ["Ga", 0.5, 0.5, 0.2163], ["Ga", 0.6667, 0.8333, 0.2163], ["Ga", 0.5, 0.0, 0.2163], ["Ga", 0.6667, 0.3333, 0.2163], ["Ga", 0.8333, 0.6667, 0.2163], ["Ga", 0.8333, 0.1667, 0.2163], ["N", 0.1667, 0.6667, 0.2296], ["N", 0.3333, 1.0, 0.2296], ["N", 0.1667, 0.1667, 0.2296], ["N", 0.3333, 0.5, 0.2296], ["N", 0.5, 0.8333, 0.2296], ["N", 0.5, 0.3333, 0.2296], ["N", 0.6667, 0.6667, 0.2296], ["N", 0.8333, 1.0, 0.2296], ["N", 0.6667, 0.1667, 0.2296], ["N", 0.8333, 0.5, 0.2296], ["N", 0.0, 0.8333, 0.2296], ["N", 1.0, 0.3333, 0.2296], ["H", 0.3333, 1.0, 0.2509], ["H", 0.1667, 0.1667, 0.2509], ["H", 0.3333, 0.5, 0.2509], ["H", 0.5, 0.8333, 0.2509], ["H", 0.6667, 0.6667, 0.2509], ["H", 0.6667, 0.1667, 0.2509], ["H", 0.8333, 0.5, 0.2509], ["H", 0.0, 0.8333, 0.2509], ["H", 1.0, 0.3333, 0.2509], ["O", 0.3679, 0.8122, 0.7068], ["O", 0.2677, 0.882, 0.7561], ["Mg", 0.8341, 0.5164, 0.9447], ["Mg", 0.456, 0.0503, 0.7571], ["Nd", 0.3031, 0.0964, 0.8732], ["Nd", 0.8386, 0.9758, 0.6542], ["Nd", 0.1455, 0.8146, 0.7088], ["O", 0.8275, 0.1595, 0.6242], ["Mg", 0.875, 0.187, 0.6974], ["O", 0.6771, 0.7418, 0.7325], ["Nd", 0.588, 0.375, 0.8263], ["Mg", 0.1589, 0.1444, 0.936], ["Nd", 0.1614, 0.3764, 0.871], ["O", 0.7367, 0.7955, 0.7982], ["O", 0.6709, 0.3325, 0.6218], ["O", 0.6814, 0.0182, 0.6896], ["O", 0.6644, 0.9949, 0.8543], ["O", 0.4987, 0.6645, 0.6663], ["O", 0.4934, 0.4657, 0.7703], ["Mg", 0.6703, 0.6475, 0.7707], ["Mg", 0.3653, 0.7775, 0.7492], ["O", 0.9813, 0.6528, 0.9181], ["Mg", 0.0116, 0.4885, 0.6912], ["O", 0.1624, 0.2613, 0.7721], ["Mg", 0.324, 0.452, 0.7574], ["O", 0.891, 0.8376, 0.68], ["O", 0.6781, 0.4431, 0.7218], ["Mg", 0.3451, 0.6392, 0.6917], ["O", 0.957, 0.8558, 0.8522], ["O", 0.0175, 0.192, 0.6696], ["Nd", 0.742, 0.81, 0.9432], ["O", 0.5116, 0.0402, 0.9588], ["Mg", 0.333, 0.4975, 0.6402], ["Mg", 0.8864, 0.6952, 0.8797], ["O", 0.3693, 0.5779, 0.8771], ["O", 0.6602, 0.357, 0.9637], ["O", 0.9963, 0.9881, 0.9583], ["O", 0.6805, 0.5395, 0.8668], ["O", 0.9463, 0.3256, 0.7741], ["O", 0.475, 0.3993, 0.9098], ["O", 0.8747, 0.0414, 0.7288], ["O", 0.3256, 0.6589, 0.6218], ["O", 0.9841, 0.4918, 0.9636], ["O", 0.5191, 0.1667, 0.6673], ["Mg", 0.7284, 0.2053, 0.8565], ["Mg", 0.0919, 0.782, 0.8373], ["O", 0.779, 0.3429, 0.824], ["Nd", 0.2621, 0.144, 0.7933], ["Mg", 0.5051, 0.0182, 0.6957], ["O", 0.5547, 0.2219, 0.8654], ["O", 0.3352, 0.1843, 0.9617], ["Mg", 0.9257, 0.8999, 0.8135], ["Nd", 0.4321, 0.8128, 0.864], ["Mg", 0.6847, 0.2105, 0.9448], ["Mg", 0.0016, 0.3236, 0.6409], ["Mg", 0.0317, 0.843, 0.9332], ["O", 0.0568, 0.6277, 0.8029], ["Mg", 0.9575, 0.4858, 0.8952], ["Mg", 0.0161, 0.8187, 0.6482], ["O", 0.9342, 0.0815, 0.8217], ["Mg", 0.667, 0.1715, 0.6408], ["O", 0.8423, 0.6684, 0.6239], ["Mg", 0.0817, 0.4758, 0.7487], ["O", 0.9933, 0.6129, 0.8623], ["Nd", 0.355, 0.5429, 0.9305], ["O", 0.8731, 0.8378, 0.9072], ["O", 0.1334, 0.4383, 0.8266], ["Mg", 0.184, 0.3459, 0.692], ["Mg", 0.855, 0.5829, 0.7381], ["Mg", 0.0096, 0.3437, 0.9452], ["Mg", 0.1768, 0.1748, 0.643], ["O", 0.5579, 0.9388, 0.7586], ["O", 0.3077, 0.669, 0.9605], ["Mg", 0.3271, 0.009, 0.948], ["O", 0.2218, 0.9824, 0.674], ["O", 0.5099, 0.5352, 0.9633], ["Mg", 0.8776, 0.8667, 0.7205], ["Mg", 0.3369, 0.0037, 0.6395], ["O", 0.3368, 0.1661, 0.6225], ["Mg", 0.0366, 0.2704, 0.8037], ["O", 0.0186, 0.9947, 0.6254], ["O", 0.1037, 0.917, 0.8035], ["O", 0.4266, 0.7686, 0.8191], ["O", 0.2797, 0.8935, 0.8574], ["O", 0.2665, 0.5908, 0.7658], ["Nd", 0.6486, 0.932, 0.8044], ["Mg", 0.9732, 0.4669, 0.8387], ["Mg", 0.6715, 0.923, 0.7279], ["O", 0.168, 0.8313, 0.9614], ["Mg", 0.6692, 0.3357, 0.6892], ["Nd", 0.8995, 0.0075, 0.871], ["O", 0.17, 0.3311, 0.6222], ["Mg", 0.9929, 0.2053, 0.7491], ["O", 0.6708, 0.8158, 0.6224], ["O", 0.9911, 0.484, 0.6224], ["O", 0.3277, 0.3051, 0.6728], ["O", 0.766, 0.3623, 0.9147], ["O", 0.3408, 0.4928, 0.7168], ["O", 0.834, 0.1805, 0.9591], ["Mg", 0.4966, 0.3622, 0.9488], ["Mg", 0.5009, 0.804, 0.6369], ["Mg", 0.8349, 0.4999, 0.6428], ["O", 0.0315, 0.658, 0.67], ["O", 0.8289, 0.6781, 0.962], ["O", 0.4666, 0.1405, 0.7217], ["O", 0.8363, 0.3326, 0.6745], ["O", 0.1678, 0.3224, 0.9582], ["O", 0.4905, 0.488, 0.6212], ["Mg", 0.3608, 0.1612, 0.6898], ["O", 0.1816, 0.5059, 0.6691], ["Mg", 0.6267, 0.3765, 0.892], ["O", 0.2166, 0.0108, 0.917], ["Mg", 0.2374, 0.6154, 0.805], ["Mg", 0.0885, 0.7849, 0.7752], ["Mg", 0.1328, 0.6513, 0.9426], ["Mg", 0.6591, 0.6366, 0.6393], ["Mg", 0.8742, 0.4425, 0.7896], ["O", 0.927, 0.3187, 0.8698], ["Nd", 0.5628, 0.5535, 0.7021], ["O", 0.503, 0.9826, 0.6252], ["O", 0.0226, 0.5806, 0.7273], ["Mg", 0.5819, 0.3602, 0.7571], ["O", 0.9726, 0.7897, 0.742], ["O", 0.1093, 0.1664, 0.8918], ["Mg", 0.5455, 0.5773, 0.8853], ["O", 0.5707, 0.7274, 0.9124], ["O", 0.6572, 0.4833, 0.6653], ["O", 0.0368, 0.3382, 0.7182], ["Mg", 0.5031, 0.3311, 0.6406], ["O", 0.1204, 0.4796, 0.9145], ["O", 0.1767, 0.8265, 0.6236], ["O", 0.4906, 0.2011, 0.7839], ["O", 0.762, 0.5176, 0.7753], ["Mg", 0.1527, 0.6445, 0.6398], ["O", 0.3387, 0.2467, 0.8345]]}, "definitions": "The barrier for holes is the channel's valence edge less the insulator's, and that for electrons is the insulator's conduction edge less the channel's. By our own rule, the glass's valence edge passes over one filled level for every 20 anions, which in oxides usually puts it 0.2 to 0.7 eV under the highest, and with nitrogen can put it further. Its conduction edge passes over up to as many empty levels that are spread over fewer than ten atoms.", "run_times": ["r²SCAN and HSE06 on the channel's crystal in our DFT code (4 atoms): 11 s on 16 vCPUs (Intel Xeon).", "melt, quench and vibrations of the glass with PET-MAD, 6 runs (126 atoms): 2,586 to 3,061 s each on 4 vCPUs (AMD EPYC).", "r²SCAN relaxation of the glass in our DFT code, 6 runs (126 atoms): 118 to 537 s each on 16 vCPUs (AMD EPYC, Intel Xeon).", "levels of the glass in our DFT code, once with HSE06 and twice with dielectric-dependent PBE0, 6 runs (126 atoms): 333 to 636 s each on 16 vCPUs (AMD EPYC, Intel Xeon).", "melt and quench of the insulator on the channel with PET-MAD, 10 runs (303 atoms): 688 to 2,067 s each on 16 vCPUs (AMD EPYC, Intel Xeon).", "r²SCAN relaxation of the stack in our DFT code, 10 runs (393 atoms): 474 to 1,076 s each on 16 vCPUs (AMD EPYC, Intel Xeon)."]}